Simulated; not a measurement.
{"material": "amorphous SiO₂/largely crystalline HfO₂ with an oxide layer of 50% Ba and 50% Te", "family": "dipole layers between amorphous silica and largely crystalline hafnia", "design": {"dopant": "Te", "codopant": "Ba", "share": 50}, "added_cations_1e14_per_cm2": {"Ba": 3.63, "Te": 3.63}, "method": "Learned potentials made this structure. NEP89 quenched the two films, and PET-MAD relaxed them, and then, with every mass set to 25 u, melted the middle of the stack at 5000 K, held it at 3200 K for 4.5 ps, cooled it to 1400 K in 9 ps and then to 100 K, and relaxed it. r²SCAN at 500 eV (PAW, Γ point, dipole correction) then relaxed it for up to 12 steps, towards 0.12 eV/Å. Atoms tagged 0 stayed where the potentials put them, and those tagged 2 moved as one body. The undoped stacks' and crystalline oxides' values were calculated beforehand in the DFT code, with the same PAW files. A threshold shift is the vacuum step of a blank, which is the same stack with a layer of HfO₂, less this stack's.", "check_against_measurements": "This method missed its check: for six elements, differences between mean shifts were 0.32 V off, where 0.25 was allowed and predicting no change gives 0.44. That supports a large change's direction, and not its size. The other quantities are unchecked. No measured shift was compared for Ba. No measured shift was compared for Te.", "limits": "There is no silicon channel, gate metal or fixed charge, and the layer was put at the interface by hand. The potentials have no explicit long-range electrostatics. PET-MAD's energies favour large dipoles more than r²SCAN's do, so it probably exaggerates differences between layers. The slab's free faces can set its gap. The melt's height is fixed by an assumed volume for each oxide, which the added thickness mostly repeats.", "note": "This is one small glass. Its step scatters from glass to glass by 0.6 to 1.2 V, depending on the layer, so only the mean of many is a prediction. A state's shares are as the DFT code divides it among the atoms, and another division would give other shares.", "zero_of_the_shifts": "The blank only adds HfO₂ to HfO₂, which should shift nothing, yet its vacuum step lies 0.26 ± 0.05 V from that of the stack with no layer, for an unknown cause. So the zero of these shifts is unsure by about that much, and those from the blank were mostly more negative than the measured ones.", "threshold_shift_of_all_cells_V": {"mean": -1.042, "standard_error": 0.08, "cells": 127, "mean_from_the_stack_with_no_layer": -0.766}, "r2SCAN": {"vacuum_step_hafnia_less_silica_eV": -1.751, "slab_gap_eV": 3.536, "highest_filled_state_shares": {"O": 0.93, "Si": 0.05, "Hf": 0.0, "Ba": 0.01, "Te": 0.01}, "lowest_empty_state_shares": {"O": 0.43, "Si": 0.0, "Hf": 0.07, "Ba": 0.07, "Te": 0.43}, "threshold_shift_V": 0.181, "largest_force_left_eV_per_angstrom": 0.045, "dopants": {"Ba": {"effective_coordination_number": 5.69, "oxygen_bond_angstrom": 2.726, "share_of_its_oxygens_on_Si": 0.15, "share_of_its_oxygens_on_Hf": 0.65}, "Te": {"effective_coordination_number": 3.17, "oxygen_bond_angstrom": 1.895, "share_of_its_oxygens_on_Si": 0.31, "share_of_its_oxygens_on_Hf": 0.38}}, "Si_O_Si_bridges": 45, "oxygens_on_one_Si": 6, "O_O_bonds": 0}, "structure_from_the_learned_potentials": {"cell_angstrom": [10.5, 10.5, 30.0], "elements": "O Si Si O O Si Si O O Si O O O O O O Si Si O O O O O Si O O O O O Si O O Si Si Si O O O O O Si O Si O O Si O Si O O O O O O Si Si Si O Si O Si O O O O O Si Si Si O O O O O O O Hf O O Hf Hf O Hf O Hf O O Hf O O O Hf O O Hf O Hf O O Hf O O O O Hf O O O Hf Hf O O O Hf O Hf O Hf O O O Hf O Hf O Hf O O O Hf O O Hf O O Hf O Hf O O O Hf O O Ba Ba O O Te O Ba O O Ba Te O O Te O O O O Te O", "tags": "01110110100100100000110011110000010110001101001101000110001101001101100012212112121121211212222111121122221221122221211121122112121112212211212211111111111111111111", "positions_angstrom": [[3.617, 1.126, 7.403], [0.23, 0.743, 11.725], [7.818, 0.714, 11.79], [7.94, 0.942, 10.184], [2.63, 7.328, 5.576], [6.944, 5.599, 11.577], [2.687, 2.475, 11.388], [6.095, 4.151, 5.813], [7.153, 6.912, 12.549], [1.507, 3.139, 6.199], [9.418, 0.23, 6.03], [2.195, 8.299, 10.131], [2.141, 4.634, 5.96], [0.182, 6.115, 6.022], [6.01, 2.902, 10.198], [10.441, 2.784, 5.867], [6.279, 2.517, 6.003], [1.749, 6.162, 6.352], [7.219, 9.412, 6.882], [8.988, 1.961, 7.953], [4.168, 2.529, 12.14], [9.276, 1.137, 12.44], [2.459, 2.173, 5.302], [8.832, 9.543, 6.983], [6.3, 4.31, 12.339], [4.65, 8.259, 11.112], [8.878, 7.78, 10.782], [2.863, 9.027, 12.817], [9.32, 8.074, 6.586], [2.61, 7.685, 8.672], [4.846, 8.746, 6.343], [6.202, 2.205, 7.602], [6.778, 5.261, 6.804], [8.116, 8.195, 12.164], [9.443, 6.507, 6.958], [0.018, 1.056, 10.131], [6.655, 1.672, 12.394], [1.699, 2.822, 7.794], [9.465, 6.393, 8.59], [7.808, 2.2, 5.552], [0.206, 8.714, 13.401], [5.962, 6.09, 10.415], [3.26, 8.761, 6.119], [0.408, 5.994, 10.729], [5.09, 1.649, 5.287], [9.194, 1.832, 6.328], [2.881, 1.728, 9.946], [3.073, 8.143, 11.548], [9.324, 9.931, 8.481], [8.385, 5.247, 10.874], [3.969, 6.852, 8.985], [2.619, 8.9, 7.597], [6.53, 4.688, 8.303], [0.373, 9.675, 12.073], [5.729, 2.86, 11.784], [3.077, 2.262, 8.43], [6.088, 8.315, 7.249], [6.265, 6.781, 6.759], [9.41, 6.348, 10.203], [1.53, 1.618, 12.205], [3.602, 1.123, 5.772], [2.179, 3.99, 11.189], [8.343, 5.433, 6.459], [1.749, 6.509, 7.96], [7.404, 9.646, 12.008], [9.095, 8.366, 13.422], [5.746, 3.326, 8.68], [9.208, 0.889, 9.177], [5.183, 7.38, 9.884], [5.972, 8.356, 8.882], [3.092, 10.142, 5.269], [4.138, 3.494, 8.53], [3.964, 7.757, 18.9], [0.266, 7.906, 22.707], [0.315, 9.658, 24.662], [1.405, 9.719, 21.051], [1.681, 9.656, 23.187], [4.091, 2.668, 20.844], [6.516, 4.34, 19.053], [6.93, 2.649, 23.206], [0.216, 7.969, 20.657], [5.518, 0.904, 22.717], [7.966, 2.625, 19.374], [9.113, 0.922, 19.031], [9.521, 4.4, 24.298], [6.162, 3.744, 15.894], [8.374, 9.653, 24.727], [10.496, 4.399, 20.586], [2.956, 6.471, 11.878], [8.041, 4.399, 22.919], [6.842, 7.838, 19.126], [6.93, 6.15, 23.205], [3.116, 9.654, 24.722], [8.375, 6.153, 24.727], [1.68, 2.655, 23.184], [6.652, 9.694, 21.015], [5.282, 7.905, 20.539], [8.352, 9.262, 17.348], [2.55, 2.932, 17.112], [6.933, 9.651, 23.201], [1.338, 0.929, 19.035], [6.558, 0.919, 18.974], [5.56, 2.649, 24.678], [5.514, 4.399, 22.719], [1.68, 6.156, 23.187], [2.796, 7.906, 22.903], [8.385, 2.716, 17.214], [8.044, 7.901, 22.914], [9.52, 7.902, 24.297], [5.212, 4.395, 20.625], [9.423, 6.436, 20.37], [5.515, 7.895, 22.719], [8.374, 2.649, 24.731], [9.522, 0.903, 24.296], [5.56, 6.148, 24.678], [2.728, 9.677, 19.007], [0.264, 4.404, 22.706], [5.218, 0.928, 20.564], [4.169, 9.646, 20.588], [9.056, 4.344, 19.167], [0.317, 2.655, 24.663], [2.651, 2.702, 19.33], [6.655, 2.622, 21.022], [4.263, 4.403, 24.3], [5.559, 9.652, 24.668], [2.644, 6.181, 19.389], [1.394, 6.15, 21.062], [2.798, 0.904, 22.901], [9.38, 9.455, 20.47], [4.263, 7.902, 24.3], [3.9, 1.066, 18.927], [6.685, 6.058, 21.026], [0.041, 0.875, 20.572], [2.794, 4.408, 22.903], [0.316, 6.153, 24.664], [7.798, 9.778, 19.248], [0.269, 0.909, 22.705], [4.264, 0.902, 24.298], [1.319, 4.412, 19.114], [1.394, 2.651, 21.01], [8.047, 0.902, 22.911], [7.795, 5.962, 19.273], [3.117, 2.654, 24.714], [3.117, 6.156, 24.719], [4.958, 1.298, 16.475], [2.872, 8.229, 15.159], [7.042, 0.202, 15.378], [5.588, 8.446, 16.219], [7.972, 4.116, 16.041], [0.862, 7.218, 13.322], [5.08, 5.891, 16.904], [3.848, 4.465, 19.044], [1.4, 7.964, 19.068], [0.095, 0.514, 16.639], [1.403, 5.484, 12.288], [2.415, 6.034, 17.266], [3.079, 4.83, 15.004], [7.338, 8.91, 15.707], [9.396, 2.609, 20.865], [2.68, 9.914, 17.09], [7.823, 5.734, 17.1], [4.14, 6.186, 20.864], [1.807, 4.505, 16.302], [0.576, 9.418, 14.788]]}, "structure_after_r2SCAN": {"cell_angstrom": [10.5, 10.5, 30.0], "elements": "O Si Si O O Si Si O O Si O O O O O O Si Si O O O O O Si O O O O O Si O O Si Si Si O O O O O Si O Si O O Si O Si O O O O O O Si Si Si O Si O Si O O O O O Si Si Si O O O O O O O Hf O O Hf Hf O Hf O Hf O O Hf O O O Hf O O Hf O Hf O O Hf O O O O Hf O O O Hf Hf O O O Hf O Hf O Hf O O O Hf O Hf O Hf O O O Hf O O Hf O O Hf O Hf O O O Hf O O Ba Ba O O Te O Ba O O Ba Te O O Te O O O O Te O", "tags": "01110110100100100000110011110000010110001101001101000110001101001101100012212112121121211212222111121122221221122221211121122112121112212211212211111111111111111111", "positions_angstrom": [[3.617, 1.126, 7.403], [0.235, 0.787, 11.682], [7.817, 0.737, 11.775], [7.938, 0.951, 10.172], [2.63, 7.328, 5.576], [6.958, 5.628, 11.576], [2.694, 2.516, 11.366], [6.095, 4.151, 5.813], [7.17, 6.942, 12.548], [1.507, 3.139, 6.199], [9.418, 0.23, 6.03], [2.195, 8.298, 10.129], [2.141, 4.634, 5.96], [0.182, 6.115, 6.022], [6.032, 2.929, 10.199], [10.441, 2.784, 5.867], [6.279, 2.517, 6.003], [1.749, 6.162, 6.352], [7.219, 9.412, 6.882], [8.988, 1.961, 7.953], [4.176, 2.582, 12.111], [9.284, 1.164, 12.41], [2.459, 2.173, 5.302], [8.832, 9.543, 6.983], [6.31, 4.344, 12.348], [4.649, 8.269, 11.112], [8.876, 7.799, 10.754], [2.831, 9.051, 12.794], [9.32, 8.074, 6.586], [2.61, 7.685, 8.672], [4.846, 8.746, 6.343], [6.202, 2.205, 7.602], [6.778, 5.261, 6.804], [8.126, 8.226, 12.135], [9.443, 6.507, 6.958], [0.021, 1.106, 10.097], [6.668, 1.706, 12.386], [1.699, 2.822, 7.794], [9.465, 6.393, 8.59], [7.808, 2.2, 5.552], [0.244, 8.753, 13.323], [5.969, 6.106, 10.416], [3.26, 8.761, 6.119], [0.42, 6.02, 10.712], [5.09, 1.649, 5.287], [9.194, 1.832, 6.328], [2.882, 1.736, 9.946], [3.074, 8.152, 11.539], [9.324, 9.931, 8.481], [8.399, 5.267, 10.886], [3.969, 6.852, 8.985], [2.619, 8.9, 7.597], [6.53, 4.688, 8.303], [0.39, 9.716, 11.997], [5.744, 2.897, 11.778], [3.077, 2.262, 8.43], [6.088, 8.315, 7.249], [6.265, 6.781, 6.759], [9.418, 6.362, 10.196], [1.523, 1.674, 12.182], [3.602, 1.123, 5.772], [2.192, 4.032, 11.164], [8.343, 5.433, 6.459], [1.749, 6.509, 7.96], [7.401, 9.671, 11.999], [9.132, 8.412, 13.366], [5.746, 3.326, 8.68], [9.204, 0.893, 9.166], [5.181, 7.387, 9.884], [5.972, 8.356, 8.882], [3.092, 10.142, 5.269], [4.138, 3.494, 8.53], [3.932, 7.712, 18.763], [0.22, 7.861, 22.557], [0.268, 9.612, 24.512], [1.367, 9.667, 20.902], [1.634, 9.61, 23.037], [4.049, 2.629, 20.712], [6.472, 4.289, 18.896], [6.883, 2.604, 23.056], [0.173, 7.914, 20.508], [5.472, 0.858, 22.567], [7.922, 2.58, 19.22], [9.065, 0.877, 18.889], [9.475, 4.354, 24.148], [6.124, 3.668, 15.727], [8.327, 9.608, 24.577], [10.448, 4.362, 20.43], [2.961, 6.486, 11.886], [7.994, 4.353, 22.769], [6.816, 7.789, 18.974], [6.883, 6.104, 23.055], [3.07, 9.608, 24.572], [8.329, 6.108, 24.577], [1.634, 2.609, 23.034], [6.625, 9.65, 20.864], [5.261, 7.851, 20.384], [8.248, 9.267, 17.165], [2.495, 2.881, 16.985], [6.886, 9.606, 23.051], [1.292, 0.888, 18.903], [6.508, 0.872, 18.824], [5.513, 2.604, 24.528], [5.467, 4.353, 22.569], [1.633, 6.11, 23.037], [2.749, 7.861, 22.753], [8.324, 2.661, 17.062], [7.998, 7.856, 22.764], [9.473, 7.856, 24.147], [5.176, 4.347, 20.475], [9.391, 6.387, 20.193], [5.469, 7.849, 22.568], [8.328, 2.603, 24.581], [9.475, 0.857, 24.146], [5.514, 6.102, 24.528], [2.695, 9.622, 18.904], [0.218, 4.359, 22.556], [5.184, 0.886, 20.423], [4.147, 9.592, 20.457], [9.012, 4.294, 19.009], [0.27, 2.61, 24.513], [2.61, 2.656, 19.202], [6.614, 2.577, 20.874], [4.216, 4.358, 24.149], [5.512, 9.606, 24.518], [2.614, 6.141, 19.25], [1.357, 6.103, 20.914], [2.751, 0.858, 22.751], [9.354, 9.394, 20.272], [4.216, 7.857, 24.149], [3.849, 1.017, 18.822], [6.653, 6.005, 20.868], [-0.008, 0.829, 20.422], [2.747, 4.362, 22.753], [0.269, 6.108, 24.514], [7.749, 9.737, 19.087], [0.222, 0.864, 22.555], [4.218, 0.856, 24.148], [1.27, 4.368, 18.96], [1.349, 2.612, 20.866], [8.0, 0.856, 22.761], [7.755, 5.908, 19.101], [3.071, 2.609, 24.564], [3.07, 6.111, 24.569], [4.837, 1.225, 16.357], [2.84, 8.183, 15.123], [6.866, 0.124, 15.22], [5.523, 8.33, 16.09], [7.922, 4.046, 15.881], [0.85, 7.233, 13.26], [5.019, 5.778, 16.705], [3.808, 4.416, 18.904], [1.364, 7.912, 18.921], [0.044, 0.509, 16.554], [1.404, 5.504, 12.262], [2.374, 5.976, 17.127], [2.891, 4.763, 14.851], [7.235, 8.861, 15.547], [9.354, 2.568, 20.707], [2.665, 9.888, 16.995], [7.765, 5.658, 16.935], [4.104, 6.14, 20.722], [1.704, 4.445, 16.218], [0.614, 9.454, 14.709]]}, "run_times": ["melt and quench of 2 cells with the learned potential PET-MAD, 64 runs (164 atoms): 2,436 to 5,922 s each on 4 vCPUs (AMD EPYC, Intel Xeon).", "r²SCAN relaxation, 127 runs (164 atoms): 134 to 1,048 s each on 16 vCPUs (AMD EPYC, Intel Xeon).", "HSE06 single point, 4 runs (164 atoms): 400 to 877 s each on 16 vCPUs (AMD EPYC, Intel Xeon)."]}